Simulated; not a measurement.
{"material": "amorphous Nb₇₁Ga₁₉Ta₁₀ oxide", "family": "optical oxide films and glasses", "design": {"base": "Nb", "second": "Ta", "second_percent": 10, "third": "Ga", "third_percent": 19, "fourth": null, "fourth_percent": 0}, "nominal_atomic_percent": {"Ga": 5.74, "Nb": 21.45, "O": 69.79, "Ta": 3.02}, "method": "One cell of this glass, which learned potentials quenched from the melt and DFT then relaxed. One cell's values scatter about the glass's. Springs kept the hot anions from pairing. So fast a quench leaves more disorder than a real glass has, and the composition may really crystallise or unmix. VASP then calculated the cells in r²SCAN+rVV10 at one k-point, without spin. A cell counts as relaxed if no force is over 0.15 eV/Å. A learned potential proposes how the ions follow a strain or a field, and directions in which it slides are pinned. That can leave one cell's modulus a fifth too high. The moduli are Voigt's averages, an upper bound. Neighbours are counted within 1.32 times the cation's usual distance to its three nearest anions, and their means are over the cations. The mean bond length averages each kind of bond's median. The formation energy is from the elements' crystals and molecules, whose runs had their own cutoff and k-meshes, with no correction. The electrons' responses are plain r²SCAN's. The spectrum is of independent electrons on a finer mesh, with the empty bands raised by HSE06's shift. Tauc's line is fitted where α is 30,000 to 200,000 per cm, and no gap is given where it ends well below the cells' lowest transitions. The index is at 633 nm, from ε∞ in a finite field, with that spectrum's dispersion.", "check_against_measurements": {"summary": "Against measurements on dense films and bulk glasses of oxides and oxynitrides, this method's mean error, and its root-mean-square error in a change, were: density 1% low and 5% (45 cases); Young's modulus 18% low and 21% (29 cases); index 1% high and 3% (34 cases); dielectric constant κ 3% low and 37% (76 cases); Tauc gap 13% low and 23% (31 cases, and 1 with no value). Over amorphous materials of all sorts, they were 1% high and 2% for 50 bond lengths, and 1% high and 13% for 53 coordination numbers. No formation energy or thermal conductivity was compared.", "properties": {"density": {"bar": "met", "least_change_taken_as_resolved": "12%"}, "Young's modulus": {"bar": "missed, with an error in a change of 21% (23% among films), against a bar of 11% and 64% for predicting no change", "least_change_taken_as_resolved": "26%"}, "refractive index": {"bar": "missed, with an error in a change of 4.1% among films, against a bar of 3.5% and 19% for predicting no change", "least_change_taken_as_resolved": "7%"}, "dielectric constant κ": {"bar": "missed, with an error in a change of 37% (45% among films), against a bar of 15% and 90% for predicting no change", "least_change_taken_as_resolved": "57%"}, "Tauc gap": {"bar": "missed, with an error in a change of 23%, against a bar of 9% and 39% for predicting no change", "least_change_taken_as_resolved": "26%"}, "mean bond length": {"bar": "missed, with an error in a change of 2.7% among films, against a bar of 2% and 22% for predicting no change", "least_change_taken_as_resolved": "4%"}, "mean coordination number": {"bar": "missed, with an error in a change of 13% (15% among films), against a bar of 10% and 69% for predicting no change", "least_change_taken_as_resolved": "17%"}}}, "atoms_in_the_cell": {"Ga": 6, "Nb": 21, "O": 69, "Ta": 3}, "density_g_per_cm3": 4.866, "youngs_modulus_gpa": 92.825, "mean_coordination": 5.5, "mean_bond_length_angstrom": 1.969, "formation_energy_ev_per_atom": -2.728, "static_dielectric_constant": 23.619, "refractive_index": 2.153, "tauc_gap_ev": 4.017, "bulk_modulus_gpa": 68.91, "shear_modulus_gpa": 36.388, "electronic_dielectric_constant": 4.406, "hse06_gap_between_levels_at_gamma_ev": 4.055, "failures": [], "structure_from_the_learned_potential": {"cubic_cell_side_angstrom": 11.182, "positions_angstrom": {"Ga": [[0.07, 5.274, 6.914], [7.749, 1.056, 1.952], [10.231, 8.01, 7.511], [9.108, 6.459, 10.529], [9.985, 8.262, 3.736], [7.133, 8.486, 3.37]], "Nb": [[0.711, 0.51, 0.029], [0.456, 7.506, 1.501], [3.372, 8.126, 5.065], [11.025, 4.062, 3.91], [1.633, 1.813, 4.913], [8.525, 11.044, 7.671], [4.625, 2.442, 7.016], [5.957, 10.744, 5.706], [9.854, 0.312, 4.828], [5.977, 7.427, 10.117], [4.526, 2.011, 3.194], [3.558, 5.828, 8.069], [5.721, 10.977, 9.227], [2.011, 10.202, 3.199], [3.731, 2.652, 10.666], [5.299, 5.613, 3.103], [8.106, 3.586, 7.842], [3.009, 5.687, 0.264], [10.974, 1.983, 8.094], [0.1, 3.959, 0.126], [7.238, 4.019, 0.369]], "O": [[2.849, 6.981, 9.739], [0.814, 5.868, 11.02], [3.007, 0.714, 3.813], [9.831, 7.579, 0.614], [6.542, 9.989, 4.133], [3.553, 9.28, 3.215], [9.289, 9.428, 8.018], [3.278, 2.429, 5.732], [0.71, 0.136, 4.391], [6.151, 1.378, 2.734], [7.503, 10.74, 0.94], [4.94, 0.926, 10.395], [9.193, 4.583, 4.42], [7.711, 3.842, 9.524], [6.525, 5.572, 4.724], [3.824, 2.483, 8.682], [0.195, 0.601, 9.3], [10.782, 6.749, 3.086], [0.789, 8.426, 7.962], [8.977, 1.823, 8.209], [9.56, 4.728, 11.148], [8.684, 8.918, 2.442], [1.759, 10.901, 1.441], [0.386, 9.1, 2.508], [3.884, 2.193, 1.489], [0.741, 4.997, 5.209], [5.286, 9.243, 9.747], [10.255, 10.502, 0.195], [4.769, 6.925, 0.128], [4.95, 0.511, 7.612], [9.035, 0.688, 3.221], [10.31, 0.445, 6.792], [4.839, 3.734, 3.751], [3.711, 4.665, 9.862], [6.058, 7.288, 2.633], [10.725, 2.313, 4.709], [8.153, 2.527, 0.96], [3.305, 7.153, 6.726], [6.774, 4.8, 1.981], [0.89, 8.518, 10.906], [1.667, 3.089, 3.638], [8.304, 7.613, 4.583], [10.063, 6.665, 6.305], [11.131, 4.305, 2.085], [1.456, 5.671, 8.069], [2.19, 3.856, 0.343], [4.489, 9.498, 5.769], [10.114, 3.854, 7.35], [5.604, 3.371, 11.082], [11.173, 2.018, 0.728], [5.317, 6.632, 8.575], [1.12, 2.115, 6.836], [6.811, 10.065, 7.323], [2.323, 1.371, 10.597], [7.861, 5.366, 7.13], [4.261, 4.456, 7.109], [7.554, 0.166, 9.354], [10.208, 6.826, 9.088], [3.93, 6.611, 4.098], [6.551, 2.857, 7.089], [8.042, 0.376, 5.809], [1.696, 8.802, 4.786], [0.187, 3.249, 9.558], [7.771, 8.497, 10.454], [5.35, 1.245, 5.253], [9.977, 9.653, 4.894], [7.317, 6.038, 10.673], [2.221, 6.961, 1.589], [4.068, 5.139, 1.692]], "Ta": [[8.219, 5.861, 5.344], [0.996, 7.359, 9.463], [8.768, 9.443, 0.565]]}}, "structure_relaxed_by_dft": {"cubic_cell_side_angstrom": 11.108, "positions_angstrom": {"Ga": [[0.075, 5.268, 6.974], [7.611, 0.914, 1.842], [10.209, 8.034, 7.489], [9.046, 6.364, 10.424], [10.016, 8.264, 3.823], [7.136, 8.441, 3.348]], "Nb": [[0.672, 0.576, 0.048], [0.383, 6.979, 1.607], [3.345, 8.075, 5.056], [11.042, 4.345, 3.835], [1.538, 1.879, 4.729], [8.444, 11.002, 7.633], [4.517, 2.438, 6.881], [5.942, 10.697, 5.644], [9.741, 0.427, 4.745], [5.994, 7.36, 10.042], [4.45, 1.975, 3.166], [3.547, 5.792, 8.044], [5.645, 10.909, 9.141], [1.869, 10.025, 3.171], [3.743, 2.653, 10.573], [5.304, 5.559, 3.127], [7.992, 3.558, 7.753], [3.066, 5.709, 0.278], [10.906, 1.966, 7.962], [0.17, 3.889, 0.047], [7.232, 3.934, 0.372]], "O": [[2.889, 7.025, 9.706], [0.853, 5.826, 10.889], [2.881, 0.706, 3.72], [9.721, 7.322, 0.759], [6.516, 9.968, 4.058], [3.448, 9.168, 3.163], [9.252, 9.429, 8.054], [3.213, 2.497, 5.518], [0.606, 0.18, 4.262], [6.027, 1.271, 2.638], [7.393, 10.46, 0.899], [4.837, 0.901, 10.33], [9.184, 4.54, 4.435], [7.528, 3.76, 9.416], [6.54, 5.53, 4.714], [3.741, 2.452, 8.576], [0.138, 0.632, 9.238], [10.726, 6.578, 3.453], [0.817, 8.484, 7.978], [8.905, 1.84, 8.157], [9.494, 4.591, 11.031], [8.724, 8.858, 2.481], [1.581, 10.753, 1.424], [0.367, 8.748, 2.575], [3.8, 2.193, 1.47], [0.836, 4.938, 5.292], [5.325, 9.166, 9.696], [10.144, 10.468, 0.202], [4.781, 6.884, 0.151], [4.897, 0.505, 7.503], [8.896, 0.656, 3.143], [10.21, 0.492, 6.723], [4.866, 3.692, 3.72], [3.739, 4.657, 9.768], [6.093, 7.208, 2.603], [10.639, 2.414, 4.586], [8.088, 2.364, 0.844], [3.29, 7.138, 6.706], [6.796, 4.692, 1.984], [0.79, 8.355, 11.003], [1.567, 3.196, 3.437], [8.253, 7.626, 4.643], [10.053, 6.662, 6.291], [0.165, 4.859, 1.961], [1.488, 5.656, 8.085], [2.216, 3.847, 0.3], [4.505, 9.407, 5.705], [10.059, 3.825, 7.328], [5.542, 3.324, 11.028], [11.078, 2.117, 0.852], [5.33, 6.58, 8.505], [1.129, 2.041, 6.698], [6.772, 9.982, 7.279], [2.256, 1.356, 10.56], [7.843, 5.379, 7.134], [4.182, 4.435, 7.011], [7.455, 0.243, 9.297], [10.179, 6.776, 9.02], [3.92, 6.544, 4.085], [6.43, 2.87, 6.961], [7.925, 0.476, 5.789], [1.659, 8.808, 4.871], [0.318, 3.259, 9.44], [7.855, 8.319, 10.321], [5.258, 1.244, 5.171], [9.847, 9.688, 4.943], [7.266, 5.918, 10.609], [2.241, 6.886, 1.623], [4.099, 5.082, 1.675]], "Ta": [[8.23, 5.86, 5.345], [1.023, 7.378, 9.475], [8.789, 9.275, 0.58]]}}, "run_times": ["melt and quench on the learned potential PET-MAD-S 1.6 (with VASP's single points, to correct its pressure), 6 runs (99 to 100 atoms): 6,930 to 12,400 s each on 4 vCPUs (AMD EPYC).", "r²SCAN+rVV10 relaxation in VASP, 6 runs (99 to 100 atoms): 1,190 to 2,464 s each on 16 vCPUs (AMD EPYC).", "r²SCAN response to a field in VASP, 4 runs (99 to 100 atoms): 3,557 to 4,865 s each on 16 vCPUs (AMD EPYC).", "r²SCAN response to a field in VASP (again, by damped steps, as the Born charges had missed their sum rule), 3 runs (99 atoms): 5,579 to 6,567 s each on 16 vCPUs (AMD EPYC).", "r²SCAN+rVV10 force constants in VASP, 4 runs (99 to 100 atoms): 1,084 to 1,725 s each on 16 vCPUs (AMD EPYC, Intel Xeon).", "r²SCAN+rVV10 elastic constants in VASP, 5 runs (99 to 100 atoms): 2,176 to 3,135 s each on 16 vCPUs (AMD EPYC, Intel Xeon).", "HSE06 levels in VASP, 4 runs (99 to 100 atoms): 269 to 377 s each on 16 vCPUs (AMD EPYC, Intel Xeon).", "r²SCAN optical spectrum in VASP, 4 runs (99 to 100 atoms): 581 to 1,330 s each on 16 vCPUs (AMD EPYC, Intel Xeon).", "r²SCAN+rVV10 elastic constants in VASP, with no result: 2,170 s on 16 vCPUs (AMD EPYC)."]}